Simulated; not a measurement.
{"formula": "GeSi", "space_group": "F-43m", "property": "point defect", "of": {"defect": "interstitial Cr"}, "method": {"name": "r²SCAN supercell at one k-point, searched from several starting structures in PBEsol, corrected for its size, and set against HSE06's band edges, with the energies of the states that are stable or nearly so from a larger supercell of 128 atoms", "program": "VASP 6.6.1, with our DFT code for the band edges and the permittivity, and pydefect 0.10.1 for the correction", "known_error": "Twenty-nine levels of Ti to Cu, nearly all in tetrahedral semiconductors, were 0.2 eV from measured ones on average, but both in gaps of over 3.5 eV were 0.8 too high; formation energies were 0.5 eV off for Schottky and Frenkel pairs, nearly all in halides, and a like calculation of neutral oxygen vacancies was 0.8 eV off; those tests had no larger supercell."}, "notes": ["Where Cr has a partly filled d or f shell, its levels are less sure, since r²SCAN misplaces such a shell."], "caution": "Some of these results are doubtful; see the notes after them.", "values": {"host_band_gap_eV": 1.1, "stable_charges": [1, 0], "transition_levels": [{"charges": "+1/0", "above_valence_band_eV": 1.0, "below_conduction_band_eV": 0.1}], "formation_energy_with_fermi_level_at_valence_band_top_eV": {"+2": 2.56, "+1": 2.25, "0": 3.25, "-1": 4.47, "-2": 6.34}, "formation_energy_with_fermi_level_in_mid_gap_eV": 2.79, "growth_for_these_energies": {"favours_the_defect": "most", "chemical_potentials_from_elements_at_0_K_eV": {"Cr": -0.8}, "in_equilibrium_with": ["the phases into which the crystal would decompose, in its place", "elemental Si", "solid CrSi₂ from the Materials Project"]}, "unpaired_electrons": {"+1": 5, "0": 4}}, "structure": {"cell": {"a": 5.545}, "sites": [["Ge", "4a", 0, 0, 0], ["Si", "4c", 0.25, 0.25, 0.25]], "relaxed_in": "r²SCAN", "starting_structure": "a calculated one from the Materials Project"}, "ground_state": {"method": "r²SCAN", "program": "our DFT code", "energy_above_hull_meV_per_atom": 13, "magnetic_order": "none"}, "notes_on_the_results": {"notes": ["Charges from +4 to −2 were calculated, in a supercell of 54 atoms whose images lie 11.8 Å apart. There, at one mean-value k-point, away from Γ, VASP relaxed 39 defect structures with PBEsol, and then, with r²SCAN, the best at each charge that the defect held. A relaxation stops, often at its first step in the second functional, once it is predicted to gain under 4 meV more in the first or 8 meV in the second, and that gain is counted. One that runs out of steps may have up to 50 meV left. The size correction (after Kumagai and Oba) uses a static permittivity of 13.0.", "Aligned by the mean electrostatic potential, HSE06's valence-band top lies 0.20 eV below r²SCAN's, and its conduction-band bottom 0.13 eV above r²SCAN's, whose gap is 0.78 eV with the supercell's settings. Unless it is said below, a deep level stays put while those edges move, so its depth changes by that edge's shift.", "With r²SCAN, VASP also relaxed the states that are stable or nearly so in a larger supercell, of 128 atoms whose images lie 15.7 Å apart, and corrected them likewise. That changed their energies by −0.02 eV at +1, −0.01 eV at 0 and −0.08 eV at −1. The results include those changes, while the structures and any other state's energy are the first cell's. Counting from the valence-band top, the first cell alone gave (+1/0) at 1.00 eV.", "No negative state was found to be stable in the gap (though the crossing (0/−1) lies only 0.13 eV inside the conduction band).", "At a charge of +1, with five unpaired electrons and 91% of the atoms' spin on one Cr, it has 4 Si at 2.48 to 2.51 Å and 6 Ge at 2.78 to 2.84 Å. At a charge of 0, with four unpaired electrons and 92% of the atoms' spin on one Cr, it has 4 Si at 2.40 to 2.50 Å and 6 Ge at 2.76 to 2.82 Å.", "These energies put the crystal 13 meV per atom above its competing phases of other formulas, which is within the functional's error, so it is taken as level with them, which narrows the chemical potentials' range or fixes them. From its element at 0 K, whatever else that would form, it costs 0.80 eV less.", "At a charge of +2 and −2, where it isn't stable, the last carriers may be the band's own, which only so small a cell holds near the defect. Only its likeliest places were calculated, so a lower one may have been missed. Only the nearest neighbours are listed, so longer bonds may be left out.", "Another form of this crystal is 5 meV per atom lower, so this one may be unstable to a distortion that this supercell can't hold.", "The functionals r²SCAN, HSE06 and DD-RSH-CAM agree that this defect can turn positive (a donor level), and that it is stable at a charge of +1 and 0. A level counts here however deep it is, and needn't dope the crystal. Further charges may be stable in HSE06 and DD-RSH-CAM. No level has a value in two of them. These results aren't independent: each hybrid starts from r²SCAN's structures and spins and tries no other charge, and r²SCAN takes HSE06's band edges.", "Across a series of dopants between the atoms in this crystal, r²SCAN and HSE06 agree on the trend of the levels that both give as values. Among 7 dopants, 25 pairs of those levels have the same charges and lie at least 5% of the gap apart in some functional, and both put 25 of these pairs in the same order. That leaves out any level that one of them doesn't settle, on which they may agree less. On whether a dopant can turn positive, negative, both or neither anywhere in the gap, they agree for 14 of the 14 whose stable charges both give. DD-RSH-CAM has too few of those levels to be compared.", "The remaining notes are on the crystal's structure and ground state.", "At its size, the gap in r²SCAN is typically 20 to 40% too narrow, by our tests, and can be under half the real one."]}, "run_times": {"this_property": ["Our DFT code, r²SCAN single point (2 atoms, 6×6×6 k-mesh): 2 s on 4 vCPUs (AMD EPYC 9R05).", "Our DFT code, HSE06 single point with band energies (2 atoms, 7×7×7 k-mesh, bands at 3 k-points): 6 s on 16 vCPUs (AMD EPYC).", "Our DFT code, r²SCAN single point with band energies (2 atoms, 432 k-points, bands at 4 k-points): 3 s on 4 vCPUs (Intel Xeon 6975P-C).", "Our DFT code, r²SCAN DFPT Γ-point phonons, permittivity and Born charges with their ground state (2 atoms, 7×7×7 k-mesh, 10×10×10 k-mesh for the density and further k-points of its own for the field's response): 12 s on 4 vCPUs (Intel Xeon 6975P-C).", "pydefect, finite-size charge corrections, 43 runs: 2 to 3 s each on 4 vCPUs, summing to 1.7 min.", "Its runs, timed or not, include those on the perfect crystal, and any on an element, but not those behind its hull of competing phases."]}}